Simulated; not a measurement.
{"formula": "LaYO3", "space_group": "P2_1/m", "property": "electric field gradients and quadrupole couplings", "method": {"name": "r²SCAN", "program": "dft", "known_error": "In our tests on 74 crystals, 83 quadrupole couplings of various elements lay typically 10% from the measured ones, and within 25% four times in five, though small ones can be far off."}, "notes": ["The gradients are for atoms at rest. Vzz is the tensor's principal value of largest size. A coupling is the size of eQVzz/h, for the isotope's tabulated quadrupole moment Q (Stone, IAEA, INDC(NDS)-0833, 2021). A site's number counts its element's sites in the structure's order.", "The remaining notes are on the crystal's structure and ground state.", "The gap in r²SCAN is typically 20 to 30% too narrow, by our tests."], "caution": "The crystal's structure or ground state is in some doubt; see the notes after the results.", "structure": {"cell": {"a": 5.818, "b": 3.965, "c": 8.258, "beta": 100.87}, "sites": [["La", "2e", 0.2248, 0.25, 0.3928], ["Y", "2e", 0.3946, 0.25, 0.833], ["O", "2e", 0.0651, 0.25, 0.6587], ["O", "2e", 0.4341, 0.25, 0.1156], ["O", "2e", 0.5532, 0.25, 0.6183]], "relaxed_in": "r²SCAN", "starting_structure": "a calculated one from the Alexandria database"}, "values": {"sites": {"La": {"Vzz_1e21_V_per_m2": 17.9, "asymmetry": 0.67, "Vzz_axis": "at 89° to its shortest bond (to O)", "isotope": "139La", "quadrupole_coupling_size_MHz": 89.1, "highest_NQR_line_MHz": 18.2}, "Y": {"Vzz_1e21_V_per_m2": -11.7, "asymmetry": 0.5}, "O1": {"Vzz_1e21_V_per_m2": -2.36, "asymmetry": 0.14, "isotope": "17O", "quadrupole_coupling_size_MHz": 1.46, "highest_NQR_line_MHz": 0.436}, "O2": {"Vzz_1e21_V_per_m2": 2.25, "asymmetry": 0.12, "isotope": "17O", "quadrupole_coupling_size_MHz": 1.39, "highest_NQR_line_MHz": 0.417}, "O3": {"Vzz_1e21_V_per_m2": 0.79, "asymmetry": 0.02, "isotope": "17O", "quadrupole_coupling_size_MHz": 0.487, "highest_NQR_line_MHz": 0.146}}}, "ground_state": {"method": "r²SCAN", "program": "dft", "energy_above_hull_meV_per_atom": 97, "magnetic_order": "none"}, "notes_on_the_results": {"notes": ["The remaining notes are on the crystal's structure and ground state.", "Another structure of this formula, one from the Materials Project in space group Pnma, lies 81 meV per atom below the crystal."]}, "run_times": {"this_property": ["r²SCAN single point with electric field gradients (10 atoms, 210 k-points): 12 s on 4 vCPUs (AMD EPYC)."]}}